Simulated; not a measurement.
{"subject": "Segregation of Mo to the coincidence interface of Ru(0001) with Si-terminated 3C-SiC(111)", "series": ["Guests at the coincidence interface of Ru(0001) with Si-terminated 3C-SiC(111), in which the guest changes", "Mo at the interfaces of Ru (hcp), in which the other material or the faces that meet changes"], "method": "Plane-wave PAW r²SCAN, at a cutoff of 450 eV, with no spin–orbit coupling, zero-point energy or entropy. The periodic cell has 156 sites and one guest for every 0.76 nm² of the interface, 9.4 Å from its images. Its size is fixed, and its second interface, whose atoms are held, is 14.8 Å away across the Ru. The learned potential PET-MAD proposed forms at the interface from 19 starts. r²SCAN relaxed 3 of those forms, mostly the likeliest to be lowest. The perfect crystal, in a cell of 96 sites, was searched likewise. The starts had the guest both on sites and in holes, and an atom that it replaces goes to the perfect crystal. A guest beside a vacancy wasn't tried, and a large one may lie lower there. Nor was it tried on the sites of the SiC or inside that, where it may lie lower. Relaxations ran to 0.015 eV/Å, looser than the program's default, on 6 k-points with a Gaussian smearing of 0.25 eV. Each energy is a single point on 31 k-points, at a smearing of 0.15 eV, with a search for lower electronic states, extrapolated to no smearing. In those the program solves a few k-points and interpolates to the rest, which isn't its default, and the search's trials take a coarser mesh. The other cells' meshes are about as dense. The other methods are such single points on r²SCAN's lowest structures, scaled to their own volume of Ru: PBEsol (390 eV, lengths × 0.9954) and RPBE (390 eV, lengths × 1.0116). Neighbours are an element's atoms up to 1.25 times as far as its nearest. A segregation energy is a form's energy less that of the guest's lowest form in the perfect crystal, so a negative one means that the interface binds it. Whether the guest would dissolve or precipitate isn't tested.", "known_errors": "In our tests on 6 cases at interfaces, twice the area moved the lowest segregation energy by 0.04 eV on average (8% of the mean size, and at most 0.11 eV), and the change in the work of separation by 0.07 eV on average (8% of the mean size, and at most 0.18 eV). Harder searches on other potentials found a form over 0.05 eV lower, in the bulk or at the interface, in none of 20 random cases, and on the faces in 4 of 20. None of those tests had a compound wire or SiO2. ", "lab_check": "Too few measurements could be compared to pass or fail our segregation energies at interfaces. Against the only one, a loosely measured enthalpy at Al's interface with Al₂O₃, r²SCAN bound the guest too weakly, by 57% of the measured size.", "clean_interface": {"method": "r²SCAN", "surface_cells_of_wire_and_partner": [4, 3], "angle_between_their_shortest_lattice_vectors_deg": 30.0, "wire_strain_percent": 0, "partner_principal_strains_percent": [1.4, 1.4], "wire_thickness_A": 14.8, "partner_thickness_A": 10.3, "wire_atoms_in_a_full_layer": 12, "wire_atoms_added_at_the_interface": 0, "wires_outer_layers": [{"atoms": 12, "spacing_from_the_partners_first_layer_A": 2.27}], "pairs_across_the_interface": {"Ru-C": {"shortest_A": 2.71}, "Ru-Si": {"shortest_A": 2.44, "within_3.08_A": {"pairs_per_nm2": 23.7, "mean_A": 2.65}}}, "work_of_separation_J_m2": 4.11, "work_of_parting_one_layer_within_the_wire_J_m2": 5.15, "found_by": "learned potentials' searches over translations and the number of the wire's atoms, with the lowest forms relaxed in r²SCAN. The orientation and termination were chosen, and the interface was kept sharp."}, "in_the_perfect_crystal": [{"form": "in place of Ru", "r²SCAN": {"site_without_the_guest": {"neighbours": "12 Ru at a mean 2.67 Å", "Voronoi_volume_A3": 13.5}, "guest_to_neighbours_A": {"Ru": [2.65, 2.65, 2.65, 2.65, 2.65, 2.65, 2.72, 2.72, 2.72, 2.72, 2.72, 2.72]}, "guest_Voronoi_volume_A3": 13.7, "largest_move_of_the_host_A": 0.02, "guest_Bader_charge_e": 0.85, "guest_Hirshfeld_moment_muB": 0.0}, "PBEsol": {"guest_Hirshfeld_moment_muB": 0.0}, "RPBE": {"guest_Hirshfeld_moment_muB": 0.0}}], "at_the_interface": [{"form": "in place of Ru, 1.0 Å from the plane (the roomiest site)", "such_places_per_nm2": 3.95, "r²SCAN": {"site_without_the_guest": {"neighbours": "9 Ru at a mean 2.70 Å, 1 C at a mean 2.71 Å and 3 Si at a mean 2.86 Å", "Voronoi_volume_A3": 14.3}, "guest_to_neighbours_A": {"C": [2.57], "Ru": [2.67, 2.68, 2.68, 2.76, 2.76, 2.76, 2.77, 2.77, 2.78], "Si": [2.81, 2.81, 2.81]}, "guest_Voronoi_volume_A3": 14.4, "largest_move_of_the_host_A": 0.04, "guest_Bader_charge_e": 0.83, "guest_Hirshfeld_moment_muB": 0.0, "segregation_energy_eV": -0.43}, "PBEsol": {"guest_Hirshfeld_moment_muB": 0.0}, "RPBE": {"guest_Hirshfeld_moment_muB": 0.0}}, {"form": "in place of Ru, 3.2 Å from the plane", "such_places_per_nm2": 11.84, "r²SCAN": {"site_without_the_guest": {"neighbours": "12 Ru at a mean 2.66 Å", "Voronoi_volume_A3": 13.4}, "guest_to_neighbours_A": {"Ru": [2.56, 2.61, 2.66, 2.67, 2.67, 2.67, 2.7, 2.7, 2.71, 2.71, 2.71, 2.72]}, "guest_Voronoi_volume_A3": 13.5, "largest_move_of_the_host_A": 0.03, "guest_Bader_charge_e": 0.87, "guest_Hirshfeld_moment_muB": 0.0, "segregation_energy_eV": -0.08}}, {"form": "in place of Ru, 3.2 Å from the plane (the tightest site)", "such_places_per_nm2": 3.95, "r²SCAN": {"site_without_the_guest": {"neighbours": "12 Ru at a mean 2.66 Å", "Voronoi_volume_A3": 13.2}, "guest_to_neighbours_A": {"Ru": [2.56, 2.56, 2.56, 2.69, 2.7, 2.7, 2.7, 2.7, 2.7, 2.72, 2.72, 2.72]}, "guest_Voronoi_volume_A3": 13.4, "largest_move_of_the_host_A": 0.04, "guest_Bader_charge_e": 0.88, "guest_Hirshfeld_moment_muB": 0.0, "segregation_energy_eV": -0.06}}], "lowest_form": {"segregation_energy_eV": {"r²SCAN": -0.43, "PBEsol": -0.46, "RPBE": -0.38}, "agreement": "The methods agree on the sign. In r²SCAN, PBEsol and RPBE the interface binds the guest. They span 0.08 eV, or 17% of the largest."}, "cohesion": {"method": "The cell is parted between its two materials by 13 Å of vacuum, with a dipole correction, and relaxed. The change in the work of separation is the guest's energy on the faces less that in its lowest form at the interface (Rice and Wang's measure), so a positive one strengthens it and a negative one embrittles it. This is ideal brittle parting, with no plasticity, and it matters only as far as the guest gathers there. r²SCAN relaxed 3 of the potential's forms on the faces. The two materials stay joined at the cell's second interface.", "lab_check": "This sort missed its lab check, of the sign of a guest's effect on adhesion. With the guest in the lowest form that counted on either face, r²SCAN (in some cases r²SCAN+rVV10) had the right sign in 12 of 13 cases where it lowers a measured adhesion, and in 6 of 11 where it raises one (3 of 11 before we found values on oxides' faces unsound, and stopped counting them). With the guest kept on the wire's face those were 9 of 13 and 9 of 11. Most of the measurements are loose, and a bare face can be far more reactive than a real one.", "doubts": ["Some of these results are doubtful; see the notes after them."], "with_the_guest_on_the_face_of_the_wire": {"form": "in place of Ru, 2.0 Å beneath the outermost plane of the face of Ru", "r²SCAN": {"site_without_the_guest": {"neighbours": "12 Ru at a mean 2.66 Å", "Voronoi_volume_A3": 13.2}, "guest_to_neighbours_A": {"Ru": [2.56, 2.56, 2.56, 2.69, 2.69, 2.69, 2.71, 2.71, 2.71, 2.71, 2.71, 2.71]}, "guest_Voronoi_volume_A3": 13.4, "largest_move_of_the_host_A": 0.02, "guest_Bader_charge_e": 0.92, "guest_Hirshfeld_moment_muB": 0.0, "change_in_work_function_eV": -0.05, "segregation_energy_eV": -0.34}, "PBEsol": {"guest_Hirshfeld_moment_muB": 0.0}, "RPBE": {"guest_Hirshfeld_moment_muB": 0.0}, "change_in_work_of_separation_eV_per_guest": {"r²SCAN": 0.09, "PBEsol": 0.15, "RPBE": 0.07}, "at_this_coverage": {"r²SCAN": {"J_m2": 0.02, "percent_of_the_clean_work": 0.5}}, "agreement": "The methods agree on the sign. In r²SCAN, PBEsol and RPBE it raises the work of separation of the interface. They span 0.08 eV, or 53% of the largest."}, "with_the_guest_on_the_face_of_the_other_material": {"form": "added, 1.6 Å beyond the outermost plane of the face of SiC", "r²SCAN": {"guest_to_neighbours_A": {"C": [2.23], "Si": [2.39, 2.41, 2.42]}, "largest_move_of_the_host_A": 0.06, "guest_Bader_charge_e": 0.22, "guest_Hirshfeld_moment_muB": 1.24, "change_in_work_function_eV": -1.64, "segregation_energy_eV": 1.48}, "PBEsol": {"guest_Hirshfeld_moment_muB": 0.92}, "RPBE": {"guest_Hirshfeld_moment_muB": 1.12}, "change_in_work_of_separation_eV_per_guest": {"r²SCAN": 1.91, "PBEsol": 1.96, "RPBE": 1.68}, "at_this_coverage": {"r²SCAN": {"J_m2": 0.4, "percent_of_the_clean_work": 9.8}}, "agreement": "The methods agree on the sign. In r²SCAN, PBEsol and RPBE it raises the work of this parting, which isn't the easiest. They span 0.28 eV, or 14% of the largest."}, "notes_on_the_results": {"doubts": ["In r²SCAN, PBEsol and RPBE, on the faces, the cell without the guest is magnetic, and the guest can change its moments."]}}, "structure": {"about": "The lowest form at the interface, relaxed in r²SCAN, in Å, from the guest outwards. The interface is normal to z.", "cell": [[8.113, 4.684, 0.0], [-8.113, 4.684, 0.0], [0.0, 0.0, 25.065]], "atoms": "Mo 0.00 0.00 0.00; C 0.00 0.00 2.57; Ru -1.34 -2.30 -0.24; Ru -1.32 2.31 -0.24; Ru 2.67 0.00 -0.24; Ru -2.75 -0.01 -0.25; Ru 1.38 -2.38 -0.25; Ru 1.37 2.39 -0.25; Ru 0.00 -1.55 -2.30; Ru -1.34 0.78 -2.30; Ru 1.35 0.77 -2.30; Si -0.94 1.64 2.08; Si 1.89 -0.01 2.08; Si -0.95 -1.64 2.08; Ru -2.69 -1.56 -2.30; Ru 2.70 -1.55 -2.30; Ru 0.00 3.12 -2.30; Si 1.77 3.07 2.07; Si -3.54 -0.01 2.07; Si 1.78 -3.07 2.07; C -2.71 1.56 2.77; C 2.71 1.56 2.77; C 0.00 -3.13 2.77; C 0.00 3.12 2.79; C -2.71 -1.56 2.79; C 2.71 -1.57 2.79; Ru 0.00 0.00 -4.40; Si 0.00 0.00 4.56; Ru 4.08 -2.31 -0.24; Ru 4.08 2.31 -0.24; Ru -4.06 0.77 -2.30; Ru 4.07 0.78 -2.29; Ru -2.70 0.00 -4.42; Ru 1.35 -2.34 -4.42; Ru 1.35 2.34 -4.42; Ru -1.35 -2.35 -4.42; Ru -1.35 2.35 -4.42; Si 4.47 -1.61 2.07; Ru 2.71 0.00 -4.42; Si 4.48 1.61 2.07; Ru -5.41 0.00 -0.08; Ru 5.41 0.00 -0.11; C -1.79 0.00 5.23; C 0.90 1.54 5.23; C 0.89 -1.55 5.23; Si -2.70 1.56 4.63; Si 2.71 1.56 4.63; Si 0.00 -3.13 4.63; Si 0.00 3.12 4.64; Si -2.70 -1.56 4.64; Si 2.71 -1.56 4.64; C -5.41 0.00 2.61; C 5.41 0.00 2.61; Ru 5.40 -1.55 -2.29; Ru -5.41 -1.55 -2.30; C -1.81 3.13 5.23; C 3.62 0.00 5.23; C -1.81 -3.14 5.23; Ru 0.01 -4.68 -4.41; Ru -4.05 2.34 -4.41; Ru -4.06 -2.34 -4.41; Ru 0.00 -1.56 -6.56; Ru -1.35 0.78 -6.56; Ru 1.36 0.78 -6.56; Ru -5.41 0.00 -4.41; Ru 5.41 0.00 -4.41; Si -5.41 0.00 4.57; C -4.51 1.55 5.23; Si 5.41 0.00 4.57; C -4.51 -1.55 5.23; Ru -6.75 0.78 -2.30; Ru 6.76 0.77 -2.29; Ru -2.70 -1.56 -6.54; Ru 0.00 3.12 -6.54; Ru 2.71 -1.56 -6.54; Si -1.79 0.00 7.12; Si 0.90 1.55 7.12; Si 0.90 -1.55 7.12; Si 7.27 -0.01 2.07; Ru -2.71 3.12 -6.56; Ru -1.35 -3.90 -6.56; Ru 4.06 0.78 -6.56; Ru -4.05 0.78 -6.56; Ru 2.71 3.12 -6.56; Ru 1.35 -3.90 -6.56; C -0.91 1.58 7.74; C -0.91 -1.58 7.74; C 1.82 0.00 7.74; Si -1.81 3.13 7.12; Si -1.81 -3.13 7.12; Si 3.62 0.00 7.12; Ru 8.08 0.00 -0.24; C -3.58 0.00 7.74; C 1.79 3.10 7.74; C 1.80 -3.11 7.74; Si -4.51 1.55 7.12; Si -4.51 -1.55 7.12; Ru 0.00 0.00 -8.68; C -7.19 0.00 5.23; C 4.50 -1.58 7.74; C 4.50 1.58 7.74; Ru -1.35 2.34 -8.70; Ru -2.70 0.00 -8.70; Ru -1.35 -2.34 -8.70; Ru 1.36 -2.34 -8.70; Ru 2.71 0.00 -8.70; Ru 1.35 2.34 -8.70; Si -0.90 1.55 9.64; Si -0.89 -1.55 9.64; Si 1.80 0.00 9.64; Ru -4.05 -2.34 -8.70; Ru 0.00 4.68 -8.70; Ru 4.06 -2.34 -8.70; C 0.00 0.00 10.11; Si -7.20 0.00 7.12; Ru -5.41 0.00 -8.69; Ru 5.41 0.00 -8.69; Si -3.61 0.00 9.64; Si 1.81 3.13 9.64; Si 1.81 -3.13 9.64; C 7.23 0.00 7.74; C -2.70 1.56 10.29; C 0.00 -3.12 10.29; C 2.71 1.56 10.29; Si 4.51 1.55 9.64; Si 4.52 -1.56 9.64; C 0.00 3.12 10.32; C -2.70 -1.56 10.32; C 2.71 -1.56 10.32; Ru -1.36 0.78 -10.83; Ru 0.00 -1.57 -10.83; Ru 1.36 0.79 -10.83; Ru -2.70 -1.56 -10.82; Ru 0.00 3.12 -10.82; Ru 2.71 -1.56 -10.82; C -5.41 0.00 10.11; C 5.41 0.00 10.11; Ru -2.70 3.11 -10.83; Ru -1.34 -3.90 -10.83; Ru -4.05 0.79 -10.83; Ru 4.05 0.78 -10.83; Ru 2.71 3.11 -10.83; Ru 1.34 -3.90 -10.83; Si 7.20 0.00 9.64; Ru 0.00 0.00 12.21; Ru -1.35 2.33 12.15; Ru -1.34 -2.34 12.15; Ru 2.70 0.00 12.15; Ru -2.71 0.00 12.15; Ru 1.36 2.34 12.15; Ru 1.36 -2.35 12.15; Ru -4.05 2.34 12.15; Ru 4.06 2.33 12.15; Ru -5.41 0.00 12.21; Ru 5.41 0.00 12.21; Ru 8.11 0.00 12.15"}, "run_times": ["relaxations with the learned potential PET-MAD, which propose the guest's sites, 3 runs (96 to 156 atoms): 136 to 323 s each on 16 vCPUs (AMD EPYC, Intel Xeon).", "r²SCAN relaxation, 9 runs (96 to 156 atoms): 79 to 358 s each on 8 vCPUs (AMD EPYC).", "r²SCAN single point, with a search for lower electronic states, in the DFT code, 2 runs (96 atoms): 659 to 853 s each on 8 vCPUs (AMD EPYC).", "PBEsol stresses of the perfect crystal, for its lattice, in the DFT code (2 atoms): 13 s on 16 vCPUs (AMD EPYC).", "PBEsol single point, with a search for lower electronic states, in the DFT code, 2 runs (96 atoms): 305 to 377 s each on 8 vCPUs (AMD EPYC).", "RPBE stresses of the perfect crystal, for its lattice, in the DFT code (2 atoms): 13 s on 16 vCPUs (AMD EPYC).", "RPBE single point, with a search for lower electronic states, in the DFT code, 2 runs (96 atoms): 478 to 559 s each on 8 vCPUs (AMD EPYC, Intel Xeon).", "r²SCAN single point, with a search for lower electronic states, in the DFT code, 4 runs (156 atoms): 736 to 983 s each on 16 vCPUs (AMD EPYC, Intel Xeon).", "PBEsol single point, with a search for lower electronic states, in the DFT code, 2 runs (156 atoms): 428 to 613 s each on 16 vCPUs (Intel Xeon, Intel Xeon 6975P-C).", "RPBE single point, with a search for lower electronic states, in the DFT code, 2 runs (156 atoms): 522 to 722 s each on 16 vCPUs (AMD EPYC, Intel Xeon).", "r²SCAN relaxation (156 atoms): 30 s on one H200.", "r²SCAN relaxation, 4 runs (156 to 157 atoms): 450 to 2,546 s each on 16 vCPUs (AMD EPYC, Intel Xeon).", "r²SCAN single point, with a search for lower electronic states, in the DFT code (156 atoms): 143 s on one H200.", "r²SCAN single point, with a search for lower electronic states, in the DFT code, 3 runs (156 to 157 atoms): 768 to 1,920 s each on 32 vCPUs (AMD EPYC, Intel Xeon).", "PBEsol single point, with a search for lower electronic states, in the DFT code, 3 runs (156 to 157 atoms): 375 to 2,539 s each on 32 vCPUs (AMD EPYC, Intel Xeon).", "PBEsol single point, with a search for lower electronic states, in the DFT code (156 atoms): 67 s on one H200.", "RPBE single point, with a search for lower electronic states, in the DFT code, 3 runs (156 to 157 atoms): 470 to 731 s each on 32 vCPUs (AMD EPYC, Intel Xeon).", "RPBE single point, with a search for lower electronic states, in the DFT code (156 atoms): 71 s on one H200."]}